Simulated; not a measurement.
{"material": "amorphous Ti₀.₆Zr₀.₄O₁.₂₂N₀.₅₂ on 4H-SiC", "family": "amorphous insulators on GaN and silicon carbide", "design": {"channel": "4H-SiC", "host": "Ti", "guest": "Zr", "share": 0.4, "nitrogen": 0.3}, "what": "one periodic stack of amorphous Ti₀.₆Zr₀.₄O₁.₂₂N₀.₅₂ and 4H-SiC(0001), with two interfaces", "formula": "Ti22Zr15C120H24N22O53Si120", "method": "Quenched from the melt with the learned potential PET-MAD, and partly relaxed in r²SCAN with the channel's inner planes held. The barriers use this stack's line-up, HSE06 edges for the channel, and dielectric-dependent PBE0 edges for the vibrating glass. The channel is two mirrored halves, whose backs are capped with hydrogen and face each other across a gap.", "check_against_measurements": {"summary": "Barriers for holes were compared with 18 photoemission values from three groups, mostly of simple oxides on GaN. A change of insulator within one group's values was 0.63 eV off, against 1.03 eV for predicting no change, but among the metal oxides alone it was hardly better than predicting no change. Barriers for electrons failed the same check (1.6 eV off, no better than no change), and oxynitrides, the interface's own dipole and the other properties are unchecked.", "properties": {"barrier for holes": {"bar": "missed, with an error in a change of 0.63 eV, where 0.5 was allowed and predicting no change gives 1.03", "least_change_taken_as_resolved": "0.65 eV"}}, "failed": {"barrier for electrons": "an error in a change of 1.63 eV, against a bar of 0.50 and 1.60 for predicting no change"}}, "known_limit": "Against 12 measured cases on GaN and SiC, ten of this method's conduction edges were within about 0.8 eV, as often high as low. MgO's was about 3 eV too low, and that of an oxide of Al and Ti 1.5 eV too high. So a change in the barrier for electrons between insulators was no better than predicting none.", "caveats": ["By our own rule, a cell is partly crystallised if its cations' strongest Bragg peak is over half a perfect crystal's. Glassy ones have 0.15 to 0.4 of it, and some lie between.", "The hybrid's gaps of these glasses can miss those of real films by about 2 eV either way. Silica's is 9.9 eV against a measured 8.9 (Afanas'ev and Stesmans, 2000), and MgO's barriers on GaN are 2.3 eV for holes and 0.1 for electrons, against a measured 1.2 and 2.8 (Supardan and colleagues, 2019)."], "quench_ps": 13.8, "partly_crystallised": false, "strongest_bragg_peak_of_the_cations": 0.234, "barriers_ev": {"electrons": -0.712, "holes": 0.833}, "r2scan_gap_at_one_k_point_ev": 1.637, "largest_force_left_ev_angstrom": 0.167, "structure_from_learned_potential": {"lattice_angstrom": [[9.228, 5.328, 0.0], [-9.228, 5.328, 0.0], [0.0, 0.0, 43.237]], "sites_fractional": [["Si", 0.9981, 0.5054, 0.6345], ["Si", 0.1667, 0.8359, 0.6341], ["Si", 0.0015, 0.0076, 0.6351], ["Si", 0.1631, 0.3339, 0.634], ["Si", 0.3317, 0.6665, 0.6339], ["Si", 0.3343, 0.1717, 0.634], ["Si", 0.4988, 0.4981, 0.6339], ["Si", 0.665, 0.8381, 0.6333], ["Si", 0.4989, 0.0017, 0.6345], ["Si", 0.6668, 0.3349, 0.6337], ["Si", 0.8345, 0.6703, 0.6325], ["Si", 0.8303, 0.1708, 0.6353], ["C", 0.1664, 0.6695, 0.6193], ["C", 0.3329, 0.0028, 0.6201], ["C", 0.1671, 0.1701, 0.6194], ["C", 0.3326, 0.4996, 0.6198], ["C", 0.4977, 0.8348, 0.6195], ["C", 0.5009, 0.3352, 0.619], ["C", 0.665, 0.6689, 0.62], ["C", 0.8332, 0.0044, 0.6202], ["C", 0.6646, 0.1672, 0.6194], ["C", 0.8322, 0.5026, 0.6189], ["C", 0.0011, 0.8388, 0.6199], ["C", 0.9975, 0.3363, 0.62], ["Si", 0.1665, 0.6671, 0.5758], ["Si", 0.3334, 0.0004, 0.576], ["Si", 0.1666, 0.1672, 0.5758], ["Si", 0.333, 0.4996, 0.5758], ["Si", 0.4994, 0.8337, 0.5757], ["Si", 0.5001, 0.3336, 0.5755], ["Si", 0.6661, 0.6668, 0.5757], ["Si", 0.8335, 0.0011, 0.576], ["Si", 0.6663, 0.1666, 0.5758], ["Si", 0.8333, 0.5002, 0.5755], ["Si", 0.0005, 0.8347, 0.5758], ["Si", 0.9993, 0.3337, 0.5761], ["C", 0.1667, 0.5, 0.5611], ["C", 0.3333, 0.8333, 0.5611], ["C", 0.1667, 1.0, 0.5611], ["C", 0.3333, 0.3333, 0.5611], ["C", 0.5, 0.6667, 0.5611], ["C", 0.5, 0.1667, 0.5611], ["C", 0.6667, 0.5, 0.5611], ["C", 0.8333, 0.8333, 0.5611], ["C", 0.6667, 1.0, 0.5611], ["C", 0.8333, 0.3333, 0.5611], ["C", 0.0, 0.6667, 0.5611], ["C", 0.0, 0.1667, 0.5611], ["Si", 0.1667, 0.5, 0.5173], ["Si", 0.3333, 0.8333, 0.5173], ["Si", 0.1667, 1.0, 0.5173], ["Si", 0.3333, 0.3333, 0.5173], ["Si", 0.5, 0.6667, 0.5173], ["Si", 0.5, 0.1667, 0.5173], ["Si", 0.6667, 0.5, 0.5173], ["Si", 0.8333, 0.8333, 0.5173], ["Si", 0.6667, 1.0, 0.5173], ["Si", 0.8333, 0.3333, 0.5173], ["Si", 0.0, 0.6667, 0.5173], ["Si", 0.0, 0.1667, 0.5173], ["C", 0.1667, 0.6667, 0.5028], ["C", 0.3333, 0.0, 0.5028], ["C", 0.1667, 0.1667, 0.5028], ["C", 0.3333, 0.5, 0.5028], ["C", 0.5, 0.8333, 0.5028], ["C", 0.5, 0.3333, 0.5028], ["C", 0.6667, 0.6667, 0.5028], ["C", 0.8333, 0.0, 0.5028], ["C", 0.6667, 0.1667, 0.5028], ["C", 0.8333, 0.5, 0.5028], ["C", 0.0, 0.8333, 0.5028], ["C", 0.0, 0.3333, 0.5028], ["Si", 0.1667, 0.6667, 0.4591], ["Si", 0.3333, 0.0, 0.4591], ["Si", 0.1667, 0.1667, 0.4591], ["Si", 0.3333, 0.5, 0.4591], ["Si", 0.5, 0.8333, 0.4591], ["Si", 0.5, 0.3333, 0.4591], ["Si", 0.6667, 0.6667, 0.4591], ["Si", 0.8333, 0.0, 0.4591], ["Si", 0.6667, 0.1667, 0.4591], ["Si", 0.8333, 0.5, 0.4591], ["Si", 0.0, 0.8333, 0.4591], ["Si", 0.0, 0.3333, 0.4591], ["C", 1.0, 0.5, 0.4447], ["C", 0.1667, 0.8333, 0.4447], ["C", 0.0, 0.0, 0.4447], ["C", 0.1667, 0.3333, 0.4447], ["C", 0.3333, 0.6667, 0.4447], ["C", 0.3333, 0.1667, 0.4447], ["C", 0.5, 0.5, 0.4447], ["C", 0.6667, 0.8333, 0.4447], ["C", 0.5, 1.0, 0.4447], ["C", 0.6667, 0.3333, 0.4447], ["C", 0.8333, 0.6667, 0.4447], ["C", 0.8333, 0.1667, 0.4447], ["Si", 1.0, 0.5, 0.4009], ["Si", 0.1667, 0.8333, 0.4009], ["Si", 0.0, 0.0, 0.4009], ["Si", 0.1667, 0.3333, 0.4009], ["Si", 0.3333, 0.6667, 0.4009], ["Si", 0.3333, 0.1667, 0.4009], ["Si", 0.5, 0.5, 0.4009], ["Si", 0.6667, 0.8333, 0.4009], ["Si", 0.5, 1.0, 0.4009], ["Si", 0.6667, 0.3333, 0.4009], ["Si", 0.8333, 0.6667, 0.4009], ["Si", 0.8333, 0.1667, 0.4009], ["C", 0.1667, 0.6667, 0.3863], ["C", 0.3333, 0.0, 0.3863], ["C", 0.1667, 0.1667, 0.3863], ["C", 0.3333, 0.5, 0.3863], ["C", 0.5, 0.8333, 0.3863], ["C", 0.5, 0.3333, 0.3863], ["C", 0.6667, 0.6667, 0.3863], ["C", 0.8333, 0.0, 0.3863], ["C", 0.6667, 0.1667, 0.3863], ["C", 0.8333, 0.5, 0.3863], ["C", 0.0, 0.8333, 0.3863], ["C", 0.0, 0.3333, 0.3863], ["H", 0.1667, 0.6667, 0.3615], ["H", 0.3333, 0.0, 0.3615], ["H", 0.1667, 0.1667, 0.3615], ["H", 0.3333, 0.5, 0.3615], ["H", 0.5, 0.8333, 0.3615], ["H", 0.5, 0.3333, 0.3615], ["H", 0.6667, 0.6667, 0.3615], ["H", 0.8333, 0.0, 0.3615], ["H", 0.6667, 0.1667, 0.3615], ["H", 0.8333, 0.5, 0.3615], ["H", 0.0, 0.8333, 0.3615], ["H", 0.0, 0.3333, 0.3615], ["Si", 0.9987, 0.5046, 0.0001], ["Si", 0.1616, 0.8324, 0.9993], ["Si", 0.9997, 0.0032, 0.999], ["Si", 0.1682, 0.3363, 0.0001], ["Si", 0.3322, 0.6675, 0.9992], ["Si", 0.3333, 0.1716, 0.0002], ["Si", 0.4991, 0.5031, 0.9994], ["Si", 0.6635, 0.8365, 0.9998], ["Si", 0.4995, 0.0018, 0.0002], ["Si", 0.6657, 0.3361, 0.0006], ["Si", 0.8299, 0.6679, 0.0002], ["Si", 0.8316, 0.1654, 0.9987], ["C", 0.1661, 0.6687, 0.0145], ["C", 0.3313, 0.002, 0.0132], ["C", 0.1659, 0.1688, 0.0145], ["C", 0.3328, 0.5012, 0.0147], ["C", 0.4971, 0.835, 0.0149], ["C", 0.4993, 0.336, 0.0146], ["C", 0.665, 0.6694, 0.0142], ["C", 0.8331, 0.0016, 0.014], ["C", 0.6676, 0.1694, 0.014], ["C", 0.8321, 0.5023, 0.0148], ["C", 0.9967, 0.8352, 0.0141], ["C", 0.9986, 0.3347, 0.0129], ["Si", 0.1668, 0.6672, 0.058], ["Si", 0.3329, 0.0001, 0.0578], ["Si", 0.1666, 0.1671, 0.0582], ["Si", 0.3334, 0.5002, 0.0581], ["Si", 0.4993, 0.8334, 0.0582], ["Si", 0.4996, 0.3338, 0.0583], ["Si", 0.6663, 0.6672, 0.058], ["Si", 0.8334, 0.0002, 0.0579], ["Si", 0.6672, 0.1671, 0.058], ["Si", 0.8333, 0.5006, 0.0584], ["Si", 0.9991, 0.8336, 0.058], ["Si", 0.9997, 0.3334, 0.0577], ["C", 0.1667, 0.5, 0.0727], ["C", 0.3333, 0.8333, 0.0727], ["C", 0.1667, 1.0, 0.0727], ["C", 0.3333, 0.3333, 0.0727], ["C", 0.5, 0.6667, 0.0727], ["C", 0.5, 0.1667, 0.0727], ["C", 0.6667, 0.5, 0.0727], ["C", 0.8333, 0.8333, 0.0727], ["C", 0.6667, 1.0, 0.0727], ["C", 0.8333, 0.3333, 0.0727], ["C", 0.0, 0.6667, 0.0727], ["C", 0.0, 0.1667, 0.0727], ["Si", 0.1667, 0.5, 0.1165], ["Si", 0.3333, 0.8333, 0.1165], ["Si", 0.1667, 1.0, 0.1165], ["Si", 0.3333, 0.3333, 0.1165], ["Si", 0.5, 0.6667, 0.1165], ["Si", 0.5, 0.1667, 0.1165], ["Si", 0.6667, 0.5, 0.1165], ["Si", 0.8333, 0.8333, 0.1165], ["Si", 0.6667, 1.0, 0.1165], ["Si", 0.8333, 0.3333, 0.1165], ["Si", 0.0, 0.6667, 0.1165], ["Si", 0.0, 0.1667, 0.1165], ["C", 0.1667, 0.6667, 0.1311], ["C", 0.3333, 0.0, 0.1311], ["C", 0.1667, 0.1667, 0.1311], ["C", 0.3333, 0.5, 0.1311], ["C", 0.5, 0.8333, 0.1311], ["C", 0.5, 0.3333, 0.1311], ["C", 0.6667, 0.6667, 0.1311], ["C", 0.8333, 0.0, 0.1311], ["C", 0.6667, 0.1667, 0.1311], ["C", 0.8333, 0.5, 0.1311], ["C", 0.0, 0.8333, 0.1311], ["C", 0.0, 0.3333, 0.1311], ["Si", 0.1667, 0.6667, 0.1747], ["Si", 0.3333, 0.0, 0.1747], ["Si", 0.1667, 0.1667, 0.1747], ["Si", 0.3333, 0.5, 0.1747], ["Si", 0.5, 0.8333, 0.1747], ["Si", 0.5, 0.3333, 0.1747], ["Si", 0.6667, 0.6667, 0.1747], ["Si", 0.8333, 0.0, 0.1747], ["Si", 0.6667, 0.1667, 0.1747], ["Si", 0.8333, 0.5, 0.1747], ["Si", 0.0, 0.8333, 0.1747], ["Si", 0.0, 0.3333, 0.1747], ["C", 1.0, 0.5, 0.1891], ["C", 0.1667, 0.8333, 0.1891], ["C", 0.0, 0.0, 0.1891], ["C", 0.1667, 0.3333, 0.1891], ["C", 0.3333, 0.6667, 0.1891], ["C", 0.3333, 0.1667, 0.1891], ["C", 0.5, 0.5, 0.1891], ["C", 0.6667, 0.8333, 0.1891], ["C", 0.5, 1.0, 0.1891], ["C", 0.6667, 0.3333, 0.1891], ["C", 0.8333, 0.6667, 0.1891], ["C", 0.8333, 0.1667, 0.1891], ["Si", 1.0, 0.5, 0.2329], ["Si", 0.1667, 0.8333, 0.2329], ["Si", 0.0, 0.0, 0.2329], ["Si", 0.1667, 0.3333, 0.2329], ["Si", 0.3333, 0.6667, 0.2329], ["Si", 0.3333, 0.1667, 0.2329], ["Si", 0.5, 0.5, 0.2329], ["Si", 0.6667, 0.8333, 0.2329], ["Si", 0.5, 1.0, 0.2329], ["Si", 0.6667, 0.3333, 0.2329], ["Si", 0.8333, 0.6667, 0.2329], ["Si", 0.8333, 0.1667, 0.2329], ["C", 0.1667, 0.6667, 0.2475], ["C", 0.3333, 0.0, 0.2475], ["C", 0.1667, 0.1667, 0.2475], ["C", 0.3333, 0.5, 0.2475], ["C", 0.5, 0.8333, 0.2475], ["C", 0.5, 0.3333, 0.2475], ["C", 0.6667, 0.6667, 0.2475], ["C", 0.8333, 0.0, 0.2475], ["C", 0.6667, 0.1667, 0.2475], ["C", 0.8333, 0.5, 0.2475], ["C", 0.0, 0.8333, 0.2475], ["C", 0.0, 0.3333, 0.2475], ["H", 0.1667, 0.6667, 0.2723], ["H", 0.3333, 0.0, 0.2723], ["H", 0.1667, 0.1667, 0.2723], ["H", 0.3333, 0.5, 0.2723], ["H", 0.5, 0.8333, 0.2723], ["H", 0.5, 0.3333, 0.2723], ["H", 0.6667, 0.6667, 0.2723], ["H", 0.8333, 0.0, 0.2723], ["H", 0.6667, 0.1667, 0.2723], ["H", 0.8333, 0.5, 0.2723], ["H", 0.0, 0.8333, 0.2723], ["H", 0.0, 0.3333, 0.2723], ["O", 0.4838, 0.9952, 0.784], ["O", 0.4995, 0.8338, 0.9122], ["Ti", 0.7408, 0.8337, 0.8726], ["Zr", 0.3073, 0.9455, 0.815], ["Ti", 0.0243, 0.1472, 0.7066], ["N", 0.476, 0.3255, 0.8483], ["O", 0.3435, 0.1856, 0.6716], ["Zr", 0.1073, 0.3139, 0.8701], ["Zr", 0.5951, 0.2536, 0.8707], ["O", 0.1067, 0.88, 0.7871], ["O", 0.8381, 0.6789, 0.6706], ["O", 0.3295, 0.1818, 0.9614], ["Ti", 0.3229, 0.3338, 0.9327], ["Ti", 0.9423, 0.5212, 0.8724], ["O", 0.8652, 0.581, 0.7885], ["Zr", 0.0631, 0.6632, 0.769], ["N", 0.0675, 0.4548, 0.7883], ["Ti", 0.9914, 0.6846, 0.9338], ["O", 0.238, 0.7432, 0.7967], ["Ti", 0.6631, 0.4837, 0.9378], ["N", 0.5044, 0.5056, 0.9592], ["O", 0.3484, 0.1305, 0.7888], ["O", 0.5057, 0.3636, 0.9089], ["O", 0.014, 0.3131, 0.7243], ["O", 0.5306, 0.5337, 0.7343], ["Zr", 0.1524, 0.5151, 0.9317], ["O", 0.3219, 0.6503, 0.6715], ["O", 0.9743, 0.5454, 0.7286], ["N", 0.1012, 0.642, 0.9042], ["N", 0.3451, 0.4879, 0.7846], ["O", 0.3245, 0.485, 0.9078], ["Ti", 0.8205, 0.872, 0.7504], ["N", 0.7883, 0.3657, 0.8505], ["O", 0.0011, 0.5169, 0.9619], ["N", 0.6313, 0.8029, 0.7319], ["N", 0.1676, 0.182, 0.9097], ["Ti", 0.5047, 0.6844, 0.9388], ["O", 0.0232, 0.8405, 0.9065], ["O", 0.749, 0.7324, 0.7836], ["Ti", 0.3353, 0.9397, 0.7054], ["O", 0.5124, 0.0672, 0.8428], ["O", 0.7364, 0.2144, 0.7942], ["N", 0.9348, 0.1858, 0.8382], ["O", 0.2691, 0.5877, 0.7388], ["O", 0.19, 0.9702, 0.8477], ["O", 0.674, 0.1406, 0.7281], ["Ti", 0.9069, 0.3362, 0.8197], ["O", 0.011, 0.0309, 0.6727], ["Zr", 0.1597, 0.5022, 0.6986], ["Zr", 0.6387, 0.9869, 0.8081], ["O", 0.837, 0.0271, 0.7193], ["N", 0.6471, 0.842, 0.9604], ["Zr", 0.5651, 0.201, 0.7648], ["N", 0.3303, 0.6504, 0.9601], ["O", 0.4996, 0.7687, 0.7926], ["N", 0.1524, 0.8304, 0.7306], ["O", 0.8207, 0.6501, 0.9616], ["O", 0.8261, 0.1458, 0.96], ["O", 0.8217, 0.0032, 0.7858], ["O", 0.1715, 0.3357, 0.9613], ["Ti", 0.7053, 0.5381, 0.7584], ["O", 0.0356, 0.0179, 0.7387], ["O", 0.3146, 0.4509, 0.8455], ["Zr", 0.4298, 0.3142, 0.7092], ["O", 0.6721, 0.3347, 0.6713], ["N", 0.6659, 0.3835, 0.7313], ["Zr", 0.2517, 0.5808, 0.8182], ["Ti", 0.9944, 0.7011, 0.702], ["Zr", 0.3715, 0.3251, 0.808], ["Ti", 0.9759, 0.142, 0.929], ["Ti", 0.9756, 0.0717, 0.8133], ["O", 0.8305, 0.9968, 0.9061], ["N", 0.1365, 0.8261, 0.9603], ["Ti", 0.1627, 0.3643, 0.7651], ["O", 0.9005, 0.8997, 0.8399], ["N", 0.0761, 0.4757, 0.8499], ["Ti", 0.4548, 0.6627, 0.757], ["O", 0.8208, 0.175, 0.6734], ["O", 0.518, 0.0156, 0.9623], ["O", 0.6642, 0.3482, 0.9625], ["O", 0.4436, 0.8761, 0.724], ["O", 0.1529, 0.3328, 0.6723], ["N", 0.6211, 0.8886, 0.8535], ["N", 0.8398, 0.7173, 0.728], ["Zr", 0.4962, 0.5003, 0.8721], ["O", 0.6125, 0.0999, 0.9002], ["O", 0.5067, 0.4928, 0.6726], ["Zr", 0.1905, 0.0061, 0.932], ["Ti", 0.4894, 0.9247, 0.8762], ["O", 0.3076, 0.7985, 0.8538], ["Ti", 0.1589, 0.8315, 0.876], ["Zr", 0.8086, 0.3358, 0.7048], ["O", 0.6592, 0.8388, 0.6717], ["Ti", 0.8335, 0.7107, 0.8225], ["O", 0.9773, 0.6839, 0.8502], ["O", 0.5644, 0.3889, 0.7845], ["O", 0.8075, 0.5167, 0.908], ["Zr", 0.6641, 0.6749, 0.6983], ["O", 0.1655, 0.8358, 0.6725], ["O", 0.6285, 0.6773, 0.9033], ["Ti", 0.1922, 0.0133, 0.7545], ["O", 0.4952, 0.9939, 0.6727], ["N", 0.1442, 0.211, 0.7931], ["N", 0.9946, 0.5168, 0.6744], ["N", 0.6793, 0.6468, 0.8469], ["Ti", 0.643, 0.0008, 0.936], ["N", 0.3805, 0.1084, 0.7297], ["O", 0.2424, 0.2854, 0.7276], ["Ti", 0.6362, 0.9698, 0.7071], ["N", 0.0063, 0.3164, 0.9088], ["O", 0.3098, 0.9676, 0.9012], ["O", 0.0137, 0.02, 0.961]]}, "structure_after_r2scan": {"lattice_angstrom": [[9.228, 5.328, 0.0], [-9.228, 5.328, 0.0], [0.0, 0.0, 43.237]], "sites_fractional": [["Si", 0.9987, 0.5019, 0.6343], ["Si", 0.1665, 0.8341, 0.6337], ["Si", 0.0025, 0.0043, 0.6341], ["Si", 0.1653, 0.3321, 0.6343], ["Si", 0.3309, 0.6637, 0.6341], ["Si", 0.3345, 0.1679, 0.6338], ["Si", 0.4997, 0.4962, 0.6341], ["Si", 0.6658, 0.8341, 0.6335], ["Si", 0.4983, 0.998, 0.6348], ["Si", 0.665, 0.3317, 0.6338], ["Si", 0.8352, 0.6679, 0.6319], ["Si", 0.8297, 0.1661, 0.6351], ["C", 0.1662, 0.6672, 0.6193], ["C", 0.3334, 0.0002, 0.6199], ["C", 0.1681, 0.1683, 0.6193], ["C", 0.3336, 0.4982, 0.6199], ["C", 0.4984, 0.8318, 0.6199], ["C", 0.5006, 0.333, 0.619], ["C", 0.6656, 0.6664, 0.6198], ["C", 0.833, 0.001, 0.6202], ["C", 0.6644, 0.1649, 0.6197], ["C", 0.8318, 0.4991, 0.6191], ["C", 0.0011, 0.8362, 0.6192], ["C", 0.9982, 0.333, 0.6203], ["Si", 0.1664, 0.6666, 0.5758], ["Si", 0.3335, 0.9999, 0.5759], ["Si", 0.167, 0.1671, 0.5757], ["Si", 0.3333, 0.4993, 0.5759], ["Si", 0.4995, 0.8331, 0.5759], ["Si", 0.5001, 0.3332, 0.5755], ["Si", 0.666, 0.6664, 0.5757], ["Si", 0.8333, 0.0004, 0.576], ["Si", 0.666, 0.1661, 0.5759], ["Si", 0.8331, 0.4994, 0.5755], ["Si", 0.0005, 0.8342, 0.5756], ["Si", 0.9994, 0.3331, 0.5762], ["C", 0.1667, 0.5, 0.5611], ["C", 0.3333, 0.8333, 0.5611], ["C", 0.1667, 1.0, 0.5611], ["C", 0.3333, 0.3333, 0.5611], ["C", 0.5, 0.6667, 0.5611], ["C", 0.5, 0.1667, 0.5611], ["C", 0.6667, 0.5, 0.5611], ["C", 0.8333, 0.8333, 0.5611], ["C", 0.6667, 1.0, 0.5611], ["C", 0.8333, 0.3333, 0.5611], ["C", 0.0, 0.6667, 0.5611], ["C", 0.0, 0.1667, 0.5611], ["Si", 0.1667, 0.5, 0.5173], ["Si", 0.3333, 0.8333, 0.5173], ["Si", 0.1667, 1.0, 0.5173], ["Si", 0.3333, 0.3333, 0.5173], ["Si", 0.5, 0.6667, 0.5173], ["Si", 0.5, 0.1667, 0.5173], ["Si", 0.6667, 0.5, 0.5173], ["Si", 0.8333, 0.8333, 0.5173], ["Si", 0.6667, 1.0, 0.5173], ["Si", 0.8333, 0.3333, 0.5173], ["Si", 0.0, 0.6667, 0.5173], ["Si", 0.0, 0.1667, 0.5173], ["C", 0.1667, 0.6667, 0.5028], ["C", 0.3333, 0.0, 0.5028], ["C", 0.1667, 0.1667, 0.5028], ["C", 0.3333, 0.5, 0.5028], ["C", 0.5, 0.8333, 0.5028], ["C", 0.5, 0.3333, 0.5028], ["C", 0.6667, 0.6667, 0.5028], ["C", 0.8333, 0.0, 0.5028], ["C", 0.6667, 0.1667, 0.5028], ["C", 0.8333, 0.5, 0.5028], ["C", 0.0, 0.8333, 0.5028], ["C", 0.0, 0.3333, 0.5028], ["Si", 0.1667, 0.6667, 0.4591], ["Si", 0.3333, 0.0, 0.4591], ["Si", 0.1667, 0.1667, 0.4591], ["Si", 0.3333, 0.5, 0.4591], ["Si", 0.5, 0.8333, 0.4591], ["Si", 0.5, 0.3333, 0.4591], ["Si", 0.6667, 0.6667, 0.4591], ["Si", 0.8333, 0.0, 0.4591], ["Si", 0.6667, 0.1667, 0.4591], ["Si", 0.8333, 0.5, 0.4591], ["Si", 0.0, 0.8333, 0.4591], ["Si", 0.0, 0.3333, 0.4591], ["C", 1.0, 0.5, 0.4447], ["C", 0.1667, 0.8333, 0.4447], ["C", 0.0, 0.0, 0.4447], ["C", 0.1667, 0.3333, 0.4447], ["C", 0.3333, 0.6667, 0.4447], ["C", 0.3333, 0.1667, 0.4447], ["C", 0.5, 0.5, 0.4447], ["C", 0.6667, 0.8333, 0.4447], ["C", 0.5, 1.0, 0.4447], ["C", 0.6667, 0.3333, 0.4447], ["C", 0.8333, 0.6667, 0.4447], ["C", 0.8333, 0.1667, 0.4447], ["Si", 1.0, 0.5, 0.4009], ["Si", 0.1667, 0.8333, 0.4009], ["Si", 0.0, 0.0, 0.4009], ["Si", 0.1667, 0.3333, 0.4009], ["Si", 0.3333, 0.6667, 0.4009], ["Si", 0.3333, 0.1667, 0.4009], ["Si", 0.5, 0.5, 0.4009], ["Si", 0.6667, 0.8333, 0.4009], ["Si", 0.5, 1.0, 0.4009], ["Si", 0.6667, 0.3333, 0.4009], ["Si", 0.8333, 0.6667, 0.4009], ["Si", 0.8333, 0.1667, 0.4009], ["C", 0.1667, 0.6667, 0.3863], ["C", 0.3333, 0.0, 0.3863], ["C", 0.1667, 0.1667, 0.3863], ["C", 0.3333, 0.5, 0.3863], ["C", 0.5, 0.8333, 0.3863], ["C", 0.5, 0.3333, 0.3863], ["C", 0.6667, 0.6667, 0.3863], ["C", 0.8333, 0.0, 0.3863], ["C", 0.6667, 0.1667, 0.3863], ["C", 0.8333, 0.5, 0.3863], ["C", 0.0, 0.8333, 0.3863], ["C", 0.0, 0.3333, 0.3863], ["H", 0.1667, 0.6667, 0.3615], ["H", 0.3333, 0.0, 0.3615], ["H", 0.1667, 0.1667, 0.3615], ["H", 0.3333, 0.5, 0.3615], ["H", 0.5, 0.8333, 0.3615], ["H", 0.5, 0.3333, 0.3615], ["H", 0.6667, 0.6667, 0.3615], ["H", 0.8333, 0.0, 0.3615], ["H", 0.6667, 0.1667, 0.3615], ["H", 0.8333, 0.5, 0.3615], ["H", 0.0, 0.8333, 0.3615], ["H", 0.0, 0.3333, 0.3615], ["Si", 0.0007, 0.5022, 0.0001], ["Si", 0.1625, 0.8299, 0.999], ["Si", 0.0013, 0.0012, 0.999], ["Si", 0.1695, 0.3338, 0.0002], ["Si", 0.3344, 0.6653, 0.9994], ["Si", 0.3341, 0.168, 0.0004], ["Si", 0.5007, 0.5001, 0.9997], ["Si", 0.6654, 0.8336, 0.0002], ["Si", 0.5011, 0.9993, 0.0002], ["Si", 0.6671, 0.3332, 0.0009], ["Si", 0.8319, 0.6653, 0.0002], ["Si", 0.8325, 0.1628, 0.9988], ["C", 0.1675, 0.6667, 0.0143], ["C", 0.3326, 0.9991, 0.0131], ["C", 0.1672, 0.1667, 0.0146], ["C", 0.3341, 0.4989, 0.0149], ["C", 0.499, 0.8332, 0.015], ["C", 0.5004, 0.3329, 0.0147], ["C", 0.6669, 0.6669, 0.0143], ["C", 0.8346, 0.9998, 0.0141], ["C", 0.6685, 0.1668, 0.014], ["C", 0.834, 0.5, 0.0148], ["C", 0.9979, 0.8332, 0.014], ["C", 0.9995, 0.3324, 0.0128], ["Si", 0.1671, 0.667, 0.0579], ["Si", 0.333, 0.9994, 0.0577], ["Si", 0.1668, 0.1667, 0.0582], ["Si", 0.3336, 0.4997, 0.0582], ["Si", 0.4994, 0.833, 0.0582], ["Si", 0.4997, 0.3333, 0.0583], ["Si", 0.6667, 0.6668, 0.058], ["Si", 0.8336, 0.9998, 0.0579], ["Si", 0.6673, 0.1666, 0.058], ["Si", 0.8337, 0.5002, 0.0583], ["Si", 0.9992, 0.8333, 0.0579], ["Si", 0.9997, 0.3329, 0.0576], ["C", 0.1667, 0.5, 0.0727], ["C", 0.3333, 0.8333, 0.0727], ["C", 0.1667, 1.0, 0.0727], ["C", 0.3333, 0.3333, 0.0727], ["C", 0.5, 0.6667, 0.0727], ["C", 0.5, 0.1667, 0.0727], ["C", 0.6667, 0.5, 0.0727], ["C", 0.8333, 0.8333, 0.0727], ["C", 0.6667, 1.0, 0.0727], ["C", 0.8333, 0.3333, 0.0727], ["C", 0.0, 0.6667, 0.0727], ["C", 0.0, 0.1667, 0.0727], ["Si", 0.1667, 0.5, 0.1165], ["Si", 0.3333, 0.8333, 0.1165], ["Si", 0.1667, 1.0, 0.1165], ["Si", 0.3333, 0.3333, 0.1165], ["Si", 0.5, 0.6667, 0.1165], ["Si", 0.5, 0.1667, 0.1165], ["Si", 0.6667, 0.5, 0.1165], ["Si", 0.8333, 0.8333, 0.1165], ["Si", 0.6667, 1.0, 0.1165], ["Si", 0.8333, 0.3333, 0.1165], ["Si", 0.0, 0.6667, 0.1165], ["Si", 0.0, 0.1667, 0.1165], ["C", 0.1667, 0.6667, 0.1311], ["C", 0.3333, 0.0, 0.1311], ["C", 0.1667, 0.1667, 0.1311], ["C", 0.3333, 0.5, 0.1311], ["C", 0.5, 0.8333, 0.1311], ["C", 0.5, 0.3333, 0.1311], ["C", 0.6667, 0.6667, 0.1311], ["C", 0.8333, 0.0, 0.1311], ["C", 0.6667, 0.1667, 0.1311], ["C", 0.8333, 0.5, 0.1311], ["C", 0.0, 0.8333, 0.1311], ["C", 0.0, 0.3333, 0.1311], ["Si", 0.1667, 0.6667, 0.1747], ["Si", 0.3333, 0.0, 0.1747], ["Si", 0.1667, 0.1667, 0.1747], ["Si", 0.3333, 0.5, 0.1747], ["Si", 0.5, 0.8333, 0.1747], ["Si", 0.5, 0.3333, 0.1747], ["Si", 0.6667, 0.6667, 0.1747], ["Si", 0.8333, 0.0, 0.1747], ["Si", 0.6667, 0.1667, 0.1747], ["Si", 0.8333, 0.5, 0.1747], ["Si", 0.0, 0.8333, 0.1747], ["Si", 0.0, 0.3333, 0.1747], ["C", 1.0, 0.5, 0.1891], ["C", 0.1667, 0.8333, 0.1891], ["C", 0.0, 0.0, 0.1891], ["C", 0.1667, 0.3333, 0.1891], ["C", 0.3333, 0.6667, 0.1891], ["C", 0.3333, 0.1667, 0.1891], ["C", 0.5, 0.5, 0.1891], ["C", 0.6667, 0.8333, 0.1891], ["C", 0.5, 1.0, 0.1891], ["C", 0.6667, 0.3333, 0.1891], ["C", 0.8333, 0.6667, 0.1891], ["C", 0.8333, 0.1667, 0.1891], ["Si", 1.0, 0.5, 0.2329], ["Si", 0.1667, 0.8333, 0.2329], ["Si", 0.0, 0.0, 0.2329], ["Si", 0.1667, 0.3333, 0.2329], ["Si", 0.3333, 0.6667, 0.2329], ["Si", 0.3333, 0.1667, 0.2329], ["Si", 0.5, 0.5, 0.2329], ["Si", 0.6667, 0.8333, 0.2329], ["Si", 0.5, 1.0, 0.2329], ["Si", 0.6667, 0.3333, 0.2329], ["Si", 0.8333, 0.6667, 0.2329], ["Si", 0.8333, 0.1667, 0.2329], ["C", 0.1667, 0.6667, 0.2475], ["C", 0.3333, 0.0, 0.2475], ["C", 0.1667, 0.1667, 0.2475], ["C", 0.3333, 0.5, 0.2475], ["C", 0.5, 0.8333, 0.2475], ["C", 0.5, 0.3333, 0.2475], ["C", 0.6667, 0.6667, 0.2475], ["C", 0.8333, 0.0, 0.2475], ["C", 0.6667, 0.1667, 0.2475], ["C", 0.8333, 0.5, 0.2475], ["C", 0.0, 0.8333, 0.2475], ["C", 0.0, 0.3333, 0.2475], ["H", 0.1667, 0.6667, 0.2723], ["H", 0.3333, 0.0, 0.2723], ["H", 0.1667, 0.1667, 0.2723], ["H", 0.3333, 0.5, 0.2723], ["H", 0.5, 0.8333, 0.2723], ["H", 0.5, 0.3333, 0.2723], ["H", 0.6667, 0.6667, 0.2723], ["H", 0.8333, 0.0, 0.2723], ["H", 0.6667, 0.1667, 0.2723], ["H", 0.8333, 0.5, 0.2723], ["H", 0.0, 0.8333, 0.2723], ["H", 0.0, 0.3333, 0.2723], ["O", 0.5016, 0.9755, 0.7832], ["O", 0.5059, 0.8216, 0.9114], ["Ti", 0.7549, 0.8215, 0.8733], ["Zr", 0.3191, 0.9282, 0.8123], ["Ti", 0.0429, 0.1297, 0.7073], ["N", 0.495, 0.3157, 0.8508], ["O", 0.3455, 0.1788, 0.6713], ["Zr", 0.1314, 0.3115, 0.8727], ["Zr", 0.6148, 0.236, 0.8691], ["O", 0.1502, 0.8862, 0.7793], ["O", 0.8418, 0.6738, 0.67], ["O", 0.3291, 0.1743, 0.9616], ["Ti", 0.3329, 0.3297, 0.9341], ["Ti", 0.9615, 0.5067, 0.872], ["O", 0.8883, 0.5741, 0.7883], ["Zr", 0.0787, 0.6407, 0.7668], ["N", 0.0894, 0.4328, 0.7877], ["Ti", 0.9948, 0.6778, 0.933], ["O", 0.2444, 0.7213, 0.7968], ["Ti", 0.6714, 0.479, 0.9378], ["N", 0.5062, 0.5004, 0.9595], ["O", 0.3881, 0.1315, 0.7911], ["O", 0.5054, 0.3559, 0.9113], ["O", 0.0498, 0.2995, 0.726], ["O", 0.5517, 0.5208, 0.7341], ["Zr", 0.1594, 0.5113, 0.9324], ["O", 0.3173, 0.6473, 0.6717], ["O", 0.9599, 0.4983, 0.7306], ["N", 0.1109, 0.6383, 0.9043], ["N", 0.3672, 0.4703, 0.7845], ["O", 0.3281, 0.4778, 0.9076], ["Ti", 0.8431, 0.8586, 0.7503], ["N", 0.8096, 0.35, 0.8501], ["O", 0.0068, 0.5138, 0.9617], ["N", 0.6531, 0.7939, 0.7331], ["N", 0.1718, 0.1792, 0.9101], ["Ti", 0.5092, 0.6779, 0.9392], ["O", 0.0254, 0.8319, 0.9053], ["O", 0.7633, 0.716, 0.7835], ["Ti", 0.342, 0.9142, 0.7063], ["O", 0.5286, 0.0534, 0.8417], ["O", 0.756, 0.1939, 0.7952], ["N", 0.9762, 0.1802, 0.8379], ["O", 0.2959, 0.563, 0.7383], ["O", 0.1949, 0.9531, 0.8436], ["O", 0.6897, 0.1286, 0.7291], ["Ti", 0.9342, 0.3224, 0.82], ["O", 0.0148, 0.0233, 0.6717], ["Zr", 0.1646, 0.4985, 0.6998], ["Zr", 0.6545, 0.9644, 0.8072], ["O", 0.8554, 0.0184, 0.7198], ["N", 0.6503, 0.8345, 0.9606], ["Zr", 0.5884, 0.1872, 0.7667], ["N", 0.3375, 0.6482, 0.9602], ["O", 0.5083, 0.7446, 0.7942], ["N", 0.1687, 0.7529, 0.7246], ["O", 0.8241, 0.6453, 0.9616], ["O", 0.8259, 0.141, 0.9599], ["O", 0.8489, 0.9897, 0.787], ["O", 0.1738, 0.3333, 0.9615], ["Ti", 0.7317, 0.5269, 0.7577], ["O", 0.0517, 0.9913, 0.7358], ["O", 0.3343, 0.4401, 0.8455], ["Zr", 0.4559, 0.2983, 0.7076], ["O", 0.663, 0.329, 0.672], ["N", 0.6657, 0.3587, 0.7319], ["Zr", 0.2743, 0.5672, 0.8167], ["Ti", 0.0049, 0.6794, 0.6997], ["Zr", 0.4055, 0.3207, 0.8093], ["Ti", 0.9774, 0.1385, 0.9292], ["Ti", 0.0028, 0.0551, 0.814], ["O", 0.8367, 0.991, 0.9067], ["N", 0.1383, 0.8215, 0.9597], ["Ti", 0.1872, 0.351, 0.7639], ["O", 0.9099, 0.8808, 0.8403], ["N", 0.0952, 0.4682, 0.849], ["Ti", 0.4778, 0.6434, 0.7572], ["O", 0.8155, 0.1642, 0.6732], ["O", 0.5201, 0.0084, 0.9622], ["O", 0.6677, 0.3431, 0.9628], ["O", 0.4649, 0.8625, 0.7234], ["O", 0.1602, 0.3329, 0.6726], ["N", 0.6357, 0.8759, 0.8535], ["N", 0.854, 0.6985, 0.7282], ["Zr", 0.5098, 0.4902, 0.8739], ["O", 0.6173, 0.0854, 0.9002], ["O", 0.5118, 0.491, 0.6728], ["Zr", 0.1889, 0.9989, 0.9311], ["Ti", 0.4996, 0.91, 0.875], ["O", 0.319, 0.791, 0.8537], ["Ti", 0.1667, 0.8245, 0.8749], ["Zr", 0.8059, 0.3204, 0.7037], ["O", 0.6641, 0.8304, 0.6722], ["Ti", 0.8425, 0.6917, 0.8229], ["O", 0.9854, 0.6677, 0.8504], ["O", 0.5979, 0.3852, 0.7868], ["O", 0.8133, 0.5081, 0.9085], ["Zr", 0.6764, 0.6657, 0.698], ["O", 0.1628, 0.8326, 0.6719], ["O", 0.6394, 0.6672, 0.9043], ["Ti", 0.2263, 0.0648, 0.7577], ["O", 0.4952, 0.988, 0.6729], ["N", 0.1726, 0.1822, 0.7895], ["N", 0.9936, 0.5068, 0.6747], ["N", 0.6904, 0.6332, 0.848], ["Ti", 0.6452, 0.9924, 0.9366], ["N", 0.3874, 0.0859, 0.7307], ["O", 0.2658, 0.2531, 0.7304], ["Ti", 0.6527, 0.9593, 0.7074], ["N", 0.0106, 0.3135, 0.9081], ["O", 0.3097, 0.9642, 0.9], ["O", 0.015, 0.0166, 0.9609]]}, "definitions": "The barrier for holes is the channel's valence edge less the insulator's, and that for electrons is the insulator's conduction edge less the channel's. By our own rule, the glass's valence edge passes over one filled level for every 20 anions, which in oxides usually puts it 0.2 to 0.7 eV under the highest, and with nitrogen can put it further. Its conduction edge passes over up to as many empty levels that are spread over fewer than ten atoms.", "run_times": ["r²SCAN and HSE06 on the channel's crystal (8 atoms): 8 s on 16 vCPUs (Intel Xeon).", "melt, quench and vibrations of the glass with PET-MAD, 6 runs (104 atoms): 2,032 to 2,480 s each on 4 vCPUs (AMD EPYC).", "r²SCAN relaxation of the glass in the DFT code, 6 runs (104 atoms): 217 to 695 s each on 16 vCPUs (Intel Xeon).", "levels of the glass in the DFT code, once with HSE06 and twice with dielectric-dependent PBE0, 6 runs (104 atoms): 443 to 701 s each on 16 vCPUs (Intel Xeon).", "melt and quench of the insulator on the channel with PET-MAD, 10 runs (280 atoms): 1,261 to 2,161 s each on 16 vCPUs (AMD EPYC).", "r²SCAN relaxation of the stack in the DFT code, 10 runs (376 atoms): 255 to 685 s each on 16 vCPUs (Intel Xeon)."]}